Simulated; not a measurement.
{"formula": "La6IrSe5", "space_group": "C2/m", "property": "relaxed structure and formation energy", "method": {"name": "r²SCAN+rVV10", "program": "dft", "known_error": "On compounds with a large volume per atom in our tests, it missed measured formation enthalpies by 0.06 eV per atom and volumes by 1.7% on average. Its competing phases and elements may have used any of our builds. Put on one zero, their energies agreed within 0.13 meV per atom in nine of ten, but about one magnetic run in fifty ended in another state."}, "notes": ["A learned potential took the relaxation's first steps, and DFT finished it. No distortion of lower symmetry was looked for, except any that an order of spins or orbitals brings, so the crystal may be unstable against one.", "The values with spin–orbit coupling rest on a further run, with no atom moved and the spins started along c. All the others leave it out.", "The hull is built from a list of measured and predicted phases of these elements, in the same method. Most of those were relaxed by a learned potential and then loosely by DFT, which in a few left the potential's cell as it was.", "In our tests the cohesive energies of 22 transition metals missed by 0.4 eV per atom on average, and a compound carries its elements' errors in proportion.", "The states at the Fermi level are averaged over about 0.1 eV.", "A label such as La1 counts that element's sites, in the structure's order.", "The formation energy is relative to double hcp La, fcc Ir and trigonal Se.", "Our list of phases has no other structure of this formula, so none was compared."], "caution": "Some of these results are doubtful; see the notes after them.", "structure": {"cell": {"a": 7.49, "b": 12.913, "c": 7.448, "beta": 109.58}, "sites": [["La", "4i", 0.2371, 0, 0.757], ["La", "8j", 0.2377, 0.1585, 0.2388], ["Ir", "2a", 0, 0, 0], ["Se", "2d", 0, 0.5, 0.5], ["Se", "4g", 0, 0.3341, 0], ["Se", "4h", 0, 0.1743, 0.5]], "relaxed_in": "r²SCAN+rVV10", "before_relaxation": {"source": "a calculated one from the Alexandria database", "space_group": "C2/m", "cell": {"a": 7.502, "b": 12.94, "c": 7.46, "beta": 109.53}, "sites": [["La", "4i", 0.2389, 0, 0.7564], ["La", "8j", 0.2395, 0.1599, 0.2402], ["Ir", "2a", 0, 0, 0], ["Se", "2d", 0, 0.5, 0.5], ["Se", "4g", 0, 0.3341, 0], ["Se", "4h", 0, 0.1734, 0.5]]}}, "values": {"formation_energy_eV_per_atom": -2.033, "energy_above_hull_meV_per_atom": 0, "cohesive_energy_eV_per_atom": 5.91, "band_gap_eV": 0.0, "states_at_fermi_level_per_eV_per_atom": 0.57, "unenhanced_sommerfeld_coefficient_mJ_per_K2_per_mol_of_atoms": 1.35, "density_g_per_cm3": 6.95, "volume_Å3_per_atom": 28.28, "magnetic_order": "ferromagnetic", "kind_of_order_is_decided_in_this_method": false, "net_moment_μB_per_formula_unit": 0.93, "formation_energy_with_spin_orbit_eV_per_atom": -2.03, "band_gap_with_spin_orbit_eV": 0.0, "states_at_fermi_level_with_spin_orbit_per_eV_per_atom": 0.61, "dimensions_of_bonding": 3, "is_polar": false, "nearest_neighbours_Å": {"La–Ir": 2.9, "La–Se": 3.04}, "neighbours": {"La1": "1 Ir at 2.93 Å and 5 Se (2 at 3.06, 2 at 3.10 and 1 at 3.17 Å)", "La2": "1 Ir at 2.90 Å and 5 Se at 3.04 to 3.12 Å", "Ir": "6 La (4 at 2.90 and 2 at 2.93 Å) [octahedron]", "Se1": "6 La (4 at 3.04 and 2 at 3.17 Å)", "Se2": "6 La at 3.06 Å", "Se3": "6 La (2 at 3.05, 2 at 3.10 and 2 at 3.12 Å)"}, "lowest_mixture_of_other_formulas": [{"formula": "LaSe", "space_group": "Fm-3m", "share_of_atoms": 0.5, "formation_energy_eV_per_atom": -2.274, "structure_is_from": "the Materials Project"}, {"formula": "La3IrSe2", "space_group": "Fddd", "share_of_atoms": 0.5, "formation_energy_eV_per_atom": -1.77, "structure_is_from": "Alexandria"}], "energy_above_that_mixture_meV_per_atom": -11}, "notes_on_the_results": {"notes": ["Through its 5 Se, each La shares edges with 8 La, and corners with 9 La (La–Se–La 84 to 180°). That count leaves out Ir.", "The relaxed crystal is itself among the listed phases, one from Alexandria.", "The magnetic order is undecided, since the lowest states are too close to rank with confidence. DFT often gives a metal weak moments that the real one lacks, so this one's may not be real."]}, "run_times": {"relaxation_and_ground_state": ["The learned potential PET-MAD, first guess at the structure, which DFT may not use (12 atoms): 13 s on 4 vCPUs (AMD EPYC).", "r²SCAN+rVV10 single point (12 atoms, 3×3×3 k-mesh, spin-polarised): 23 s on 4 vCPUs (AMD EPYC).", "r²SCAN+rVV10 single point, 12 runs: from 8 s (12 atoms, 96 k-points, light settings) to 44 s (24 atoms, 48 k-points, spin-polarised, light settings) on 16 vCPUs (AMD EPYC), summing to 4.8 min.", "r²SCAN+rVV10 relaxation, 2 runs (12 atoms, 5×5×5 k-mesh): 21 s (5 steps) and 41 s (spin-polarised, 6 steps) on 16 vCPUs (AMD EPYC).", "r²SCAN+rVV10 single point with band energies (12 atoms, 288 k-points, bands at 211 k-points, spin-polarised): 90 s on 16 vCPUs (AMD EPYC).", "r²SCAN+rVV10 single point with density of states (12 atoms, 4×4×4 k-mesh, 8×8×8 k-mesh for the density of states, spin-polarised): 27 s on 16 vCPUs (AMD EPYC).", "r²SCAN+rVV10+SOC single point with density of states (12 atoms, 4×4×4 k-mesh, 8×8×8 k-mesh for the density of states): 2.3 min on 16 vCPUs (AMD EPYC).", "Together these used 2.7 vCPU-hours."]}}